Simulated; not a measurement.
{"formula": "CaAgF5", "space_group": "P-1", "property": "lattice thermal conductivity", "of": {"temperature_K": 300}, "method": {"name": "harmonic phonons by finite displacements in r²SCAN", "program": "Our DFT code for the forces and phonopy 4.13 for the interpolation, with our own scripts for the force constants and sums", "known_error": "In our tests of r²SCAN, 11 of 136 crystals with a measured structure had an imaginary mode, and in 7 crystals whose lowest mode was at 20i to 73i cm⁻¹, VASP's lay within 9 cm⁻¹ of it."}, "notes": ["Wavevectors q are in the reciprocal axes of the conventional cell.", "The remaining notes are on the crystal's structure and ground state.", "r²SCAN can choose the wrong magnetic order, or give one to a crystal that really has none."], "caution": "Some of these results are doubtful; see the notes after them.", "values": {"conductivity_W_per_m_K": null}, "structure": {"cell": {"a": 5.639, "b": 5.812, "c": 7.967, "alpha": 107.95, "beta": 95.84, "gamma": 110.07}, "sites": [["Ag", "1a", 0, 0, 0], ["Ag", "1g", 0, 0.5, 0.5], ["Ca", "2i", 0.4634, 0.228, 0.7636], ["F", "2i", 0.1171, 0.8868, 0.7627], ["F", "2i", 0.2172, 0.3749, 0.6156], ["F", "2i", 0.2545, 0.8933, 0.1275], ["F", "2i", 0.3062, 0.3511, 0.038], ["F", "2i", 0.3083, 0.761, 0.4704]], "relaxed_in": "r²SCAN", "starting_structure": "a calculated one from the Materials Project"}, "ground_state": {"method": "r²SCAN", "program": "our DFT code", "energy_above_hull_meV_per_atom": 77, "magnetic_order": "antiferromagnetic", "kind_of_order_is_decided_in_this_method": false}, "notes_on_the_results": {"notes": ["No conductivity was calculated, since the Boltzmann equation needs every phonon to be real.", "There are imaginary modes at 4 of the 8 wavevectors that were calculated. The lowest calculated mode is 38i cm⁻¹ at q = (1/2, 0, 0). It has 100% of its kinetic energy on F. F moves furthest. So the crystal would distort at 0 K, unless zero-point motion prevents it. Heat can make such a structure stable, which harmonic phonons can't show.", "The remaining notes are on the crystal's structure and ground state.", "Started from a learned potential's guess instead, DFT relaxes the crystal into another form, with space group P-1 and 13.68 Å³ per atom, which is 22 meV per atom lower, and which the energy above the hull doesn't count.", "Another structure of this formula, one from the Materials Project in space group P-1 too but 13% smaller in volume, lies 13 meV per atom below the crystal.", "Without a U, the gap in r²SCAN of a compound with moments on an open d shell can be several times too narrow."]}, "run_times": {"this_property": ["Our DFT code, r²SCAN single point, 207 runs (spin-polarised): from 50 s (28 atoms, 160 k-points) to 5.4 min (56 atoms, 80 k-points) on 16 vCPUs (AMD EPYC), summing to 11 h.", "Our DFT code, PBEsol+U single point, 3 runs (28 atoms, spin-polarised): from 11 s (24 k-points) to 30 s (96 k-points) on 16 vCPUs (AMD EPYC), summing to 54 s.", "Our DFT code, PBEsol+U search for the lowest filling of the orbitals (28 atoms, 8 k-points, spin-polarised, light settings): 21 s on 4 vCPUs (AMD EPYC).", "Our DFT code, PBEsol+U relaxation, 2 runs (28 atoms, 60 k-points, spin-polarised): 18 s (2 steps) and 1.9 min (22 steps) on 16 vCPUs (AMD EPYC).", "Our DFT code, PBEsol+U single point with band energies, 3 runs (28 atoms, 96 k-points, spin-polarised): from 21 s (bands at 15 k-points) to 89 s (bands at 200 k-points) on 16 vCPUs (AMD EPYC), summing to 2.6 min.", "Our DFT code, PBEsol+U DFPT permittivity and Born charges with their ground state (28 atoms, 96 k-points, further k-points of its own for the field's response, spin-polarised): 4.7 min on 16 vCPUs (AMD EPYC).", "phonopy, phonon spectrum and thermal properties from given force constants (14 atoms): 5 s on 4 vCPUs (AMD EPYC).", "phonopy, phonon density of states from given force constants (14 atoms): 3 s on 4 vCPUs (AMD EPYC).", "Together these used 178 vCPU-hours."]}}